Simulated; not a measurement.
{"reaction": "Co(CO)2(NO)(CNMe) → Co(CO)(NO)(CNMe) + CO", "what": "Loss of CO from dicarbonyl(methyl isocyanide)(nitrosyl)cobalt as a neutral molecule, in the gas", "ligands": {"CO": "carbonyl", "NO": "nitrosyl", "CNMe": "methyl isocyanide"}, "about": "Each species is calculated as one uncharged molecule in vacuum, in its lowest form found, whatever its form in a real solid, liquid or vapour. Molecules are chosen to fill series, and some have never been made.", "series": ["Loss of CO from Co(CO)2(NO)Z (Z neutral) as a neutral molecule, in the gas"], "method": {"program": "The DFT code, in Gaussian basis sets, with all electrons and scalar relativity (X2C).", "structures": "Shapes, conformers and spins were searched with the learned potential OrbMol-v2. The lowest few of each spin were then relaxed in PBE0-D3(BJ), which also gave the harmonic vibrations. That used x2c-TZVPPall on C and H, and the energies' basis on other atoms.", "energies": "Single points on those structures, each with a search for lower electronic states, in x2c-TZVPPall (quadruple zeta from K on) with added diffuse functions, and with no counterpoise correction. Open shells are unrestricted, and so is a singlet where that lowers it. Each species has the spin that is lowest in ωB97M-V, which is the main method. ωB97M(2) is a double hybrid. Its second-order term can fail badly for a partly filled d shell, above all in the first row.", "thermal_terms": "An ideal gas at 1 bar, of rigid rotors with PBE0-D3(BJ)'s unscaled harmonic vibrations. The entropy of modes under about 100 cm⁻¹ is damped by Grimme's formula. Only one conformer counts, so entropies and free energies of floppy molecules are rough. All the methods share these terms, and the spin–orbit shift.", "charges_and_bond_orders": "Intrinsic charges and spin populations come from the DFT code's own form of intrinsic atomic orbitals, and bond orders are Wiberg–Mayer indices in similar orbitals.", "spin_orbit_coupling": "Only degenerate radicals' first-order lowering is counted, from their PBE0 orbitals, or for a free atom from the DFT code's built-in PBE atom."}, "check_against_measurements": "On 25 measured binding enthalpies of neutral ligands (mostly CO on transition metals, and amines and ethers on group 13), ωB97M-V is off by a mean of 13 kJ/mol (12%), and misses the marks that were set beforehand. Its changes between like molecules are 52% off, and 23 of the 27 clear ones have the right sign. The other methods' mean errors are PBE0-D3(BJ) 14% (a miss), r²SCAN-D4 17% (a miss), ωB97M(2) 27% (a miss), CCSD(T) 9.9% on 18. CCSD(T)'s leaves out 2 cases with a free Cu atom or opposed spins, withheld by a rule made after this check showed that such values can be far off.", "check_of_the_search": "Of 139 random reactions that were searched again, with 2.5 times the effort and other random starts, 0 of 263 species and 2 of 32 saddles came out over 4 kJ/mol lower. The largest fall in a barrier was 41 kJ/mol (13%). The reaction enthalpies moved by a mean of 0.1 kJ/mol (0.04%). That leaves out 1 whose repeat hadn't ended.", "doubts": ["Some of these results are doubtful; see the notes after them."], "products_less_reactants": {"enthalpy_at_298_K_kJ_per_mol": {"ωB97M-V": 112.1, "PBE0-D3(BJ)": 139.7, "r²SCAN-D4": 189.0, "ωB97M(2)": 254.8}, "agreement": "The 4 values agree on its sign. They span 143 kJ/mol, or 127% of ωB97M-V's.", "no_value": {"CCSD(T)": "A species has opposed spins, which this run wasn't set up to hold."}, "its_parts_kJ_per_mol": {"ωB97M-V electronic energy": 120.0, "spin–orbit shift": 0.0, "PBE0-D3(BJ) zero-point energy": -11.2, "heating to 298 K": 3.3}, "PBE0-D3(BJ)_entropy_at_298_K_J_per_mol_K": 163, "ωB97M-V_Gibbs_energy_at_1_bar_kJ_per_mol": {"298 K": 63, "500 K": 29, "700 K": -5}, "D3(BJ)_dispersion's_part_of_PBE0's_value_kJ_per_mol": 7.8}, "the_broken_bond_in_PBE0-D3(BJ)": {"ligand": "CO", "distances_Å": {"Co–C": 1.794}, "bond_order": 0.7, "relaxed_force_constant_N_per_m": 237, "ligand's_intrinsic_charge_e": -0.19, "ligand's_Bader_charge_e": -0.17, "electronic_energy_to_part_the_unrelaxed_fragments_kJ_per_mol": 172, "their_relaxation_afterwards_kJ_per_mol": {"the rest": -24, "the ligand": -1}}, "ceilings_on_the_rate": {"method": "A rough ceiling, as no path was searched: the equilibrium constant, times the rate at which the two products would rejoin if every collision of hard spheres 5 Å across did so, and at most kT/h. A barrier to rejoining, a change of spin or the need to line up makes the real rate lower, perhaps by powers of ten. It's the forward rate alone, in the high-pressure limit, so a small molecule at a reactor's pressure can be far slower, and a surface far faster. The rates aren't checked against measurements, and an error of 10 kJ/mol changes one 8-fold at 300 °C. The methods share their entropies, whose error can be tenfold too, and isn't in the spread.", "200 °C": {"log10_of_the_rate_per_s": {"ωB97M-V": 6.2, "PBE0-D3(BJ)": 3.1, "r²SCAN-D4": -2.3, "ωB97M(2)": -9.6}, "spread_across_methods_in_powers_of_ten": 15.8, "in_ωB97M-V": {"set_by": "the products' parting", "ΔH_kJ_per_mol": 111, "log10_of_the_prefactor_of_exp(−ΔH/RT)_per_s": 18.5}}, "300 °C": {"log10_of_the_rate_per_s": {"ωB97M-V": 8.3, "PBE0-D3(BJ)": 5.8, "r²SCAN-D4": 1.3, "ωB97M(2)": -4.7}, "spread_across_methods_in_powers_of_ten": 13.0, "in_ωB97M-V": {"set_by": "the products' parting", "ΔH_kJ_per_mol": 111, "log10_of_the_prefactor_of_exp(−ΔH/RT)_per_s": 18.4}}, "400 °C": {"log10_of_the_rate_per_s": {"ωB97M-V": 9.8, "PBE0-D3(BJ)": 7.7, "r²SCAN-D4": 3.9, "ωB97M(2)": -1.2}, "spread_across_methods_in_powers_of_ten": 11.1, "in_ωB97M-V": {"set_by": "the products' parting", "ΔH_kJ_per_mol": 110, "log10_of_the_prefactor_of_exp(−ΔH/RT)_per_s": 18.3}}}, "species": [{"species": "Co(CO)2(NO)(CNMe)", "name": "dicarbonyl(methyl isocyanide)(nitrosyl)cobalt", "formula": "C4H3CoN2O3", "spin": "singlet", "⟨S²⟩_in_ωB97M-V": 0.621, "starts_relaxed": {"by the learned potential": 32, "by DFT, until clearly higher": 1}, "in_PBE0-D3(BJ)": {"bonds_to_the_centre": [{"ligand": "CO", "count": 2, "distances_Å": {"Co–C": 1.794}, "bond_order": 0.7, "relaxed_force_constant_N_per_m": 237, "ligand's_intrinsic_charge_e": -0.19}, {"ligand": "NO", "count": 1, "distances_Å": {"Co–N": 1.655}, "bond_order": 1.0, "relaxed_force_constant_N_per_m": 313, "ligand's_intrinsic_charge_e": -0.32}, {"ligand": "CNMe", "count": 1, "distances_Å": {"Co–C": 1.855}, "bond_order": 0.52, "relaxed_force_constant_N_per_m": 191, "ligand's_intrinsic_charge_e": -0.02}], "angles_degrees": {"C–Co–C": [102], "C–Co–N": [115, 117]}, "centre's_charge_e": {"intrinsic": 0.72, "Bader": 0.72}, "centre's_intrinsic_spin_population": 0.91, "dipole_moment_D": 5.73, "highest_filled_level_eV": -6.23, "orbital_gap_eV": 4.98, "zero_point_energy_kJ_per_mol": 188.8, "entropy_at_298_K_J_per_mol_K": 465, "strongest_harmonic_infrared_bands_[cm⁻¹,km/mol]": [[584, 82], [1897, 1326], [2107, 1075], [2144, 734], [2293, 738]], "atoms_Å": "Co 0.000 0.000 0.000; C -1.650 0.630 0.316; O -2.692 1.047 0.500; C 0.794 0.226 1.593; O 1.310 0.387 2.594; N 0.794 0.577 -1.333; O 1.350 0.993 -2.258; C -0.299 -1.831 -0.015; N -0.464 -2.979 -0.069; C -0.654 -4.370 -0.158; H -1.692 -4.619 0.061; H -0.411 -4.711 -1.165; H -0.006 -4.880 0.556"}}, {"species": "Co(CO)(NO)(CNMe)", "name": "carbonyl(methyl isocyanide)(nitrosyl)cobalt", "formula": "C3H3CoN2O2", "spin": "singlet", "⟨S²⟩_in_ωB97M-V": 1.118, "starts_relaxed": {"by the learned potential": 32, "by DFT, until clearly higher": 1}, "in_PBE0-D3(BJ)": {"bonds_to_the_centre": [{"ligand": "CO", "count": 1, "distances_Å": {"Co–C": 1.786}, "bond_order": 0.82, "relaxed_force_constant_N_per_m": 250, "ligand's_intrinsic_charge_e": -0.22}, {"ligand": "NO", "count": 1, "distances_Å": {"Co–N": 1.685}, "bond_order": 0.93, "relaxed_force_constant_N_per_m": 288, "ligand's_intrinsic_charge_e": -0.42}, {"ligand": "CNMe", "count": 1, "distances_Å": {"Co–C": 1.866}, "bond_order": 0.57, "relaxed_force_constant_N_per_m": 182, "ligand's_intrinsic_charge_e": -0.03}], "angles_degrees": {"C–Co–C": [109], "C–Co–N": [121, 122]}, "centre's_charge_e": {"intrinsic": 0.67, "Bader": 0.75}, "centre's_intrinsic_spin_population": 1.39, "dipole_moment_D": 6.61, "highest_filled_level_eV": -5.64, "orbital_gap_eV": 3.65, "zero_point_energy_kJ_per_mol": 164.2, "entropy_at_298_K_J_per_mol_K": 431, "strongest_harmonic_infrared_bands_[cm⁻¹,km/mol]": [[442, 58], [1448, 46], [1844, 980], [2104, 1277], [2278, 827]], "atoms_Å": "Co 0.000 0.000 0.000; C -1.330 -0.202 -1.175; O -2.183 -0.225 -1.932; N -0.089 1.153 1.226; O -0.189 2.015 2.012; C 1.609 -0.445 -0.833; N 2.627 -0.646 -1.357; C 3.861 -0.857 -1.997; H 4.316 0.103 -2.239; H 4.530 -1.411 -1.338; H 3.713 -1.424 -2.917"}}, {"species": "CO", "name": "carbon monoxide", "formula": "CO", "smiles": "[C-]#[O+]", "spin": "singlet"}], "notes_on_the_results": {"doubts": ["Without the double hybrid the functionals' values of the reaction energy still span 77 kJ/mol, and no CCSD(T) decides between them.", "The reaction energy by ωB97M(2) lies 66 kJ/mol outside the range of ωB97M-V, PBE0-D3(BJ) and r²SCAN-D4. Either side may be wrong, as where one determinant describes a species badly.", "In ωB97M-V, Co(CO)2(NO)(CNMe) is a mixture of spins (⟨S²⟩ is 0.62, against 0.00 for a pure singlet), and its energy isn't corrected for that.", "The DFT code warned of Co(CO)2(NO)(CNMe) in r²SCAN-D4 (changed spin), so that method's value is less sure.", "In ωB97M-V, Co(CO)(NO)(CNMe) is a mixture of spins (⟨S²⟩ is 1.12, against 0.00 for a pure singlet), and its energy isn't corrected for that."]}, "run_times": ["search over shapes, conformers and spins, with the learned potential OrbMol-v2, 3 runs (2 to 13 atoms): 11 to 114 s each on 4 vCPUs (AMD EPYC, Intel Xeon).", "PBE0-D3(BJ) relaxations and vibrations, in the DFT code (13 atoms): 660 s on 8 vCPUs (Intel Xeon).", "single points in four functionals, with PBE0's charges and bond orders, in the DFT code (13 atoms): 303 s on 8 vCPUs (AMD EPYC).", "PBE0-D3(BJ) relaxations and vibrations, in the DFT code, 2 runs (2 to 11 atoms): 6 to 790 s each on 4 vCPUs (AMD EPYC).", "single points in four functionals, with PBE0's charges and bond orders, in the DFT code, 2 runs (2 to 11 atoms): 9 to 453 s each on 4 vCPUs (AMD EPYC).", "CCSD(T) in a triple-zeta basis, and MP2 in a quadruple-zeta one, in the DFT code, 4 runs (11 to 13 atoms): 604 to 1,757 s each on 16 vCPUs (AMD EPYC, Intel Xeon).", "CCSD(T) in a triple-zeta basis, and MP2 in a quadruple-zeta one, in the DFT code (2 atoms): 3 s on 4 vCPUs (AMD EPYC).", "PBE0-D3(BJ) single points of the two unrelaxed fragments, in the DFT code (11 atoms): 72 s on 4 vCPUs (AMD EPYC)."]}